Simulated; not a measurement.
{"formula": "KLaP4O12", "space_group": "P2_1", "property": "band gap", "method": {"name": "HSE06, without phonons or spin–orbit coupling, but for the values that name the coupling", "program": "dft"}, "notes": ["Coordinates of k are in the reciprocal axes of the conventional cell."], "values": {"band_gap_eV": 7.41, "gap_type": "indirect, but nearly direct", "valence_top_at": "zone-boundary point k = (0.5, 0, −0.5)", "conduction_bottom_at": "Γ", "least_direct_gap_eV": 7.43, "least_direct_gap_at": "Γ", "band_gap_with_spin_orbit_eV": 7.32}, "structure": {"cell": {"a": 7.335, "b": 8.585, "c": 8.104, "beta": 92.06}, "sites": [["K", "2a", 0.2298, 0.0104, 0.2798], ["La", "2a", 0.2661, 0.693, 0.758], ["P", "2a", 0.0674, 0.0705, 0.899], ["P", "2a", 0.1236, 0.4397, 0.3954], ["P", "2a", 0.3969, 0.2686, 0.8922], ["P", "2a", 0.4979, 0.0457, 0.6195], ["O", "2a", 0.0413, 0.2869, 0.3491], ["O", "2a", 0.0468, 0.5727, 0.2724], ["O", "2a", 0.0582, 0.6045, 0.9649], ["O", "2a", 0.1091, 0.4982, 0.5672], ["O", "2a", 0.1855, 0.9311, 0.9248], ["O", "2a", 0.1873, 0.2224, 0.8641], ["O", "2a", 0.3326, 0.4323, 0.3467], ["O", "2a", 0.3299, 0.9481, 0.6113], ["O", "2a", 0.4186, 0.4266, 0.8206], ["O", "2a", 0.4556, 0.2387, 0.0676], ["O", "2a", 0.4708, 0.6475, 0.5258], ["O", "2a", 0.491, 0.6456, 0.2144]], "relaxed_in": "r²SCAN", "starting_structure": "a calculated one from the Materials Project"}, "ground_state": {"method": "r²SCAN", "program": "dft", "energy_above_hull_meV_per_atom": 0, "band_gap_eV": 5.9, "magnetic_order": "none"}, "notes_on_the_results": {"notes": ["The gap with spin–orbit coupling is HSE06's, less the 0.09 eV that the coupling takes from the gap in r²SCAN on this structure."], "on_the_method": {"known_error": "In our tests on 19 crystals other than halides to which it gave over 6 eV, HSE06 missed the measured gap, mostly an edge of absorption, by 0.65 eV on average, and was usually too narrow."}}, "run_times": {"this_property": ["HSE06 single point with band energies (36 atoms, 12 k-points, bands at 6 k-points): 55 s on 16 vCPUs (AMD EPYC).", "r²SCAN+SOC single point with band energies (36 atoms, 3×3×3 k-mesh, with a search for the band edges over many further k-points): 2.9 min on 16 vCPUs (AMD EPYC).", "Together these used 61 vCPU-minutes.", "Of these, the runs added for a study of the band edges with spin–orbit coupling (methods run: r²SCAN+SOC) used 46 vCPU-minutes.", "A calculation may also rest on runs that weren't added for it."]}}